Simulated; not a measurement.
{"formula": "WO3", "space_group": "P2_1/c", "property": "point defect", "of": {"defect": "interstitial Na"}, "method": {"name": "DD-RSH-CAM supercell at one k-point, with the atoms relaxed from where r²SCAN left them after a search in PBEsol, and corrected for its size, with r²SCAN's changes of energy in a larger supercell of 160 atoms", "program": "VASP 6.6.1, with our DFT code for the band gap and the permittivities, and pydefect 0.10.1 for the correction", "known_error": "This sort of defect wasn't checked systematically, but donors' levels deeper than 0.1 eV were 0.4 eV from measured ones on average, and anion vacancies' 0.2 eV; those tests had no larger supercell and no relaxation in the hybrid. This method failed a later check on impurities of many sorts, though it would have passed without the cases in Ge. It missed 6 of 24 measured levels, and we allowed at most a fifth. With each missed one put at a band edge, it was off by 19% of the gap on average, and a guess of mid-gap by 28%. That leaves out 82 more, which it hadn't settled or hadn't been run for. Of the 17 in hosts other than Ge it missed 3, and was off by 14%, against that guess's 25%."}, "notes": ["Charges from +1 to −1 were calculated, in a supercell of 64 atoms whose images lie 10.4 Å apart. There, at one mean-value k-point, away from Γ, VASP relaxed 14 defect structures with PBEsol, and then, with r²SCAN, the best at each charge that the defect held. A relaxation stops, often at its first step in the second functional, once it is predicted to gain under 4 meV more in the first or 8 meV in the second, and that gain is counted. One that runs out of steps may have up to 50 meV left. The size correction (after Kumagai and Oba) uses a static permittivity of 10 to 60 by axis.", "Only its likeliest places were calculated, so a lower one may have been missed. Only the nearest neighbours are listed, so longer bonds may be left out.", "The remaining notes are on the crystal's structure and ground state.", "The gap in r²SCAN is typically 20 to 30% too narrow, by our tests."], "caution": "Some of these results are doubtful; see the notes after them.", "values": {"host_band_gap_eV": 3.97, "stable_charges": [1, 0], "transition_levels": [{"charges": "+1/0", "above_valence_band_eV": null, "below_conduction_band_eV": null}]}, "structure": {"cell": {"a": 5.285, "b": 5.193, "c": 7.742, "beta": 91.37}, "sites": [["W", "4e", 0.2458, 0.2351, 0.2139], ["O", "4e", 0.0395, 0.5372, 0.2827], ["O", "4e", 0.2482, 0.1849, 0.4941], ["O", "4e", 0.4687, 0.5315, 0.7173]], "relaxed_in": "r²SCAN", "starting_structure": "a calculated one from the Materials Project"}, "ground_state": {"method": "r²SCAN", "program": "our DFT code", "energy_above_hull_meV_per_atom": 0, "magnetic_order": "none"}, "notes_on_the_results": {"notes": ["VASP then relaxed the perfect cell and two of the defect's structures in DD-RSH-CAM, on the same lattice. The perfect cell's atoms moved by up to 0.14 Å, which gained 0.66 eV, and the defect's structures were given the same moves beforehand. The valence-band top is the perfect cell's highest level, moved by r²SCAN's step from its k-point to the true top. The gap of 3.97 eV is DD-RSH-CAM's by our DFT code on r²SCAN's structure, plus the 0.03 eV by which relaxing widened it at the cell's k-point. These values leave out spin–orbit coupling, which narrows the ground state's gap by 0.02 eV. DD-RSH-CAM's share of exact exchange falls from 100% at short range to 19% at long range, which is the inverse of the crystal's electronic permittivity, and is half way between at 0.4 Å. Where a band edge is made of d levels whose shell isn't full, DD-RSH-CAM's gap can be far too wide: by 1 to 3 eV in the monoxides from MnO to NiO (Liu et al., 2020, J. Phys.: Condens. Matter 32, 015502). In our tests it is 0.7 eV too wide in TiO₂, whose shell is empty, and in LiCoO₂, whose cobalt has no moment, it is 6.5 eV where HSE06 gives 4.2.", "A carrier that is widely spread in r²SCAN isn't shown to be localised in the hybrid. In so small a cell its exchange with itself and the size correction then make its level too deep, so that isn't settled.", "With r²SCAN, VASP also relaxed the states that are stable or nearly so in a larger supercell, of 160 atoms whose images lie 13.9 Å apart, and corrected them likewise. That changed their energies by +0.09 eV at +1. DD-RSH-CAM wasn't run in that cell, and its energies at those charges are given the same changes.", "As the Fermi level rises through the gap, the defect's charge goes from +1 to 0. (+1/0) isn't settled, and came out 3.20 eV above the valence-band top and 0.77 eV below the conduction-band bottom. No negative state was found to be stable in the gap.", "Counting from the valence-band top, the study from r²SCAN's energies, in HSE06's gap of 3.1 eV, has (+1/0) shallow, about 0.016 eV from the conduction-band bottom by a hydrogen-like model.", "At a charge of +1, it has 10 O at 2.36 to 2.77 Å. At a charge of 0, with one unpaired electron and 81% of the atoms' spin on eight W, it has 11 O at 2.37 to 2.81 Å.", "The defect's own relaxation in DD-RSH-CAM gained 0.11 eV at +1 and 0.27 eV at 0.", "The following capture's numbers are only for information, and aren't settled, since its level isn't. At a charge of 0 the defect can capture a hole from the valence-band top, which frees 3.20 eV. The atoms then move, by 4.9 amu^½ Å in mass-weighted distance, and give 0.50 eV to phonons, so the emission peaks at 2.69 eV. Of that relaxation, 0.18 eV is the correction for the cell's size, mostly for the ions' polarisation beyond it. The motion and its forces are only those within the cell. By the forces that set off that motion, the phonons' mean energy is 40 meV, and so the Huang–Rhys factor is 13. That makes the band 0.33 eV wide at half its height in the cold, and 0.41 eV at 300 K. The two states' parabolas cross 3.6 eV up, which is the classical barrier to capture without light. Any error in DD-RSH-CAM's gap passes into these energies.", "The functionals r²SCAN, HSE06 and DD-RSH-CAM agree that this defect can turn positive (a donor level), and that it is stable at a charge of +1 and 0. A level counts here however deep it is, and needn't dope the crystal. No level has a value in two of them. These results aren't independent: each hybrid starts from r²SCAN's structures and spins and tries no other charge, and r²SCAN takes HSE06's band edges."]}, "run_times": {"this_property": ["Our DFT code, r²SCAN DFPT permittivity and Born charges with their ground state (16 atoms, 72 k-points, further k-points of its own for the field's response): 39 s on 16 vCPUs (Intel Xeon).", "Our DFT code, RPA@r²SCAN dielectric matrix at one q-point with its ground state (16 atoms, 4 k-points, 886 empty bands, 150 eV screening cutoff): 13 s on 16 vCPUs (AMD EPYC).", "Our DFT code, DD-RSH-CAM single point (16 atoms, 48 k-points): 74 s on 16 vCPUs (Intel Xeon).", "Our DFT code, DD-RSH-CAM's screened stand-in single point with band energies (16 atoms, 48 k-points, bands at 4 k-points): 93 s on 16 vCPUs (AMD EPYC).", "Our DFT code, r²SCAN single point (16 atoms, 48 k-points): 5 s on 4 vCPUs (AMD EPYC).", "Our DFT code, HSE06 single point with band energies (16 atoms, 48 k-points, bands at 4 k-points): 72 s on 16 vCPUs (Intel Xeon).", "Our DFT code, r²SCAN single point with band energies (16 atoms, 96 k-points, bands at 4 k-points): 7 s on 4 vCPUs (AMD EPYC).", "Our DFT code, r²SCAN DFPT Γ-point phonons, permittivity and Born charges with their ground state (16 atoms, 72 k-points, further k-points of its own for the field's response): 84 s on 16 vCPUs (Intel Xeon).", "pydefect, finite-size charge corrections, 21 runs: 2 to 3 s each on 4 vCPUs (AMD EPYC), summing to 52 s.", "Its runs, timed or not, include those on the perfect crystal, and the semilocal search for the defect's structures."]}}